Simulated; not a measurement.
{"formula": "HfZr3Pd12", "space_group": "P4/mmm", "property": "electric field gradients and quadrupole couplings", "method": {"name": "r²SCAN", "program": "dft", "known_error": "In our tests on 74 crystals, 83 quadrupole couplings of various elements lay typically 10% from the measured ones, and within 25% four times in five, though small ones can be far off."}, "notes": ["Spin–orbit coupling is left out, which can move the gradients at and beside Hf. In our tests it moved some heavy elements' by next to nothing, and Bi's in Bi₂Se₃ by over half."], "caution": "Some of these results are doubtful; see the notes after them.", "values": {"sites": null}, "structure": {"cell": {"a": 3.992, "c": 15.993}, "sites": [["Hf", "1a", 0, 0, 0], ["Zr", "1b", 0, 0, 0.5], ["Zr", "2g", 0, 0, 0.2496], ["Pd", "1c", 0.5, 0.5, 0], ["Pd", "1d", 0.5, 0.5, 0.5], ["Pd", "2h", 0.5, 0.5, 0.2492], ["Pd", "4i", 0, 0.5, 0.124], ["Pd", "4i", 0, 0.5, 0.3747]], "relaxed_in": "r²SCAN", "starting_structure": "a calculated one from the Alexandria database"}, "ground_state": {"method": "r²SCAN", "program": "dft", "energy_above_hull_meV_per_atom": 25, "magnetic_order": "none"}, "notes_on_the_results": {"notes": ["The gradients are for atoms at rest. Vzz is the tensor's principal value of largest size, in 10²¹ V/m², and η its asymmetry. C_Q is the size of eQVzz/h, for ¹⁷⁷Hf, which has spin 7/2 and Q = +3370 mb (Stone, IAEA, INDC(NDS)-0833, 2021). A site's number counts its element's sites in the structure's order. None is given as a value, since a gradient at Hf didn't settle.", "The gradient at Hf didn't settle, since its Vzz of about −0.33 changes by 0.22 on a coarser mesh of k-points.", "Vzz at other sites: Zr1 +0.03, Zr2 +0.29, Pd1 −8.98, Pd2 −9.10, Pd3 −8.95, Pd4 −9.13, Pd5 −9.07. Vzz at Zr is unsure, since it changes much with the k-points.", "At another element's site that isn't called unsure, a coarser mesh of k-points may change the gradient by up to a quarter, or by 0.04 × 10²¹ V/m² where it is small."]}, "run_times": {"this_property": ["r²SCAN single point with electric field gradients (16 atoms, 726 k-points): 27 s on 16 vCPUs (Intel Xeon).", "r²SCAN single point with electric field gradients (16 atoms, 324 k-points): 54 s on 4 vCPUs (Intel Xeon).", "Together these used 11 vCPU-minutes."]}}